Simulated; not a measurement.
{"formula": "Sr2AmRuO6", "space_group": "P2_1/c", "property": "band gap", "method": {"name": "HSE06, without phonons or spin–orbit coupling", "program": "our DFT code", "known_error": "We have no test on such magnets, and in our tests on four magnetic dioxides of actinides HSE06 missed the measured gap by 0.3 eV on average."}, "notes": ["The least direct gap is taken within one spin.", "With americium this gap may depend on the code: in our one test, of its diiodide, VASP's was 0.4 eV narrower than our DFT code's.", "HSE06's band edges were sought on its k-mesh, at points where the ground state's bands lie at or near their edges, and where its own levels pointed to a narrower gap. So a place that symmetry doesn't fix is usually taken from those bands, and is only rough.", "HSE06 with spin–orbit coupling isn't set up here for magnets.", "Spin–orbit coupling, which is left out, splits a partly filled f shell, and may change this gap markedly.", "Coordinates of k are in the reciprocal axes of the conventional cell.", "The remaining notes are on the crystal's structure and ground state.", "Nearly all the compounds of Am from which the hull is built are copies of like elements' compounds, so a missing competing phase is likelier than usual.", "A partly filled 5f shell has several states in r²SCAN, and a calculation can end in one that is up to 0.1 eV per atom above the lowest, with another gap and another ranking of the magnetic orders. In our tests against measurement, r²SCAN bound trivalent americium too weakly, by about 0.8 eV for each Am atom, and tetravalent by 0.4. So it can make americium divalent where it really isn't.", "The ground state's moments on americium are the spins alone, without the orbital moments that spin–orbit coupling brings. In trivalent americium, the usual kind, the orbital moment cancels the spin, so americium may really have no moment.", "r²SCAN puts the filled 5f levels of americium too high and the empty ones too low, which can close a gap, and then makes its magnetic order unreliable.", "Without a U, r²SCAN can turn an insulating oxide or halide with moments into a metal.", "The magnetic orders were compared without spin–orbit coupling, which is strong on Ru, and can change which is lowest.", "r²SCAN can give a metal moments that are too large, or that the real one lacks, and can choose the wrong order."], "caution": "Some of these results are doubtful; see the notes after them.", "structure": {"cell": {"a": 5.773, "b": 5.877, "c": 9.958, "beta": 124.69}, "sites": [["Sr", "4e", 0.2613, 0.0397, 0.751], ["Am", "2a", 0, 0, 0], ["Ru", "2d", 0.5, 0, 0.5], ["O", "4e", 0.1848, 0.0197, 0.263], ["O", "4e", 0.2742, 0.6964, 0.0428], ["O", "4e", 0.3424, 0.2251, 0.0421]], "relaxed_in": "r²SCAN", "starting_structure": "a guess, made by putting other elements into another crystal's structure, with its cell estimated from like compounds, by learned potentials and a fit to DFT's volumes"}, "values": {"band_gap_eV": 1.25, "gap_type": "indirect", "valence_top_at": "zone-boundary point k = (0, 0.5, 0)", "conduction_bottom_at": "near k = (0.2, 0, −0.5)", "least_direct_gap_eV": 1.28, "least_direct_gap_at": "near k = (0.2, 0, −0.5)", "band_gap_with_spin_orbit_eV": null}, "ground_state": {"method": "r²SCAN", "program": "our DFT code", "energy_above_hull_meV_per_atom": 8, "band_gap_eV": 0.0, "band_gap_with_spin_orbit_eV": 0.0, "magnetic_order": "ferrimagnetic"}, "notes_on_the_results": {"notes": ["Both edges belong to the majority spin.", "HSE06 can hold up moments and open a false gap in a compound of a 4d or 5d metal that is really a metal, as many ruthenates and molybdates are.", "The structure was relaxed as a metal's, since r²SCAN leaves it no gap.", "The remaining notes are on the crystal's structure and ground state.", "Spin–orbit coupling takes the ground state's density of states at the Fermi level from 0.09 to 0.13 per eV per atom."]}, "run_times": {"this_property": ["Our DFT code, HSE06 single point with band energies, 2 runs (20 atoms, 60 k-points, bands at 9 k-points, spin-polarised): 11 to 36 min each on 16 vCPUs.", "Our DFT code, PBEsol+U single point, 6 runs (20 atoms, 8 k-points, spin-polarised): 14 s to 1.7 min each on 4 vCPUs (Intel Xeon), summing to 3.1 min.", "Our DFT code, PBEsol+U search for the lowest filling of the orbitals (20 atoms, 8 k-points, spin-polarised, light settings): 4.9 min on 4 vCPUs (Intel Xeon).", "Together these used 13 vCPU-hours."]}}